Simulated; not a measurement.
{"formula": "CeCo9Si4", "space_group": "I4/mcm", "property": "electric field gradients and quadrupole couplings", "method": {"name": "r²SCAN", "program": "dft", "known_error": "In our tests on 74 crystals, none a known magnet or with a U, 83 quadrupole couplings lay typically 10% from the measured ones, but small ones can be far off, and in four salts with nearly degenerate d orbitals Fe's Mössbauer splittings were mostly 1.6 to 3 times too large."}, "notes": ["The gradients are for atoms at rest. Vzz is the tensor's principal value of largest size. A coupling is the size of eQVzz/h, for the isotope's tabulated quadrupole moment Q (Stone, IAEA, INDC(NDS)-0833, 2021). A site's number counts its element's sites in the structure's order.", "Spin–orbit coupling is left out, which can move the gradients at and beside Ce. In our tests it moved some heavy elements' by next to nothing, and Bi's in Bi₂Se₃ by over half.", "The gradients are those of the magnetic state, whose order, uneven filling of the orbitals or slight distortion can give a site a gradient or an asymmetry that the structure's symmetry forbids. Where it makes a site's atoms differ, the largest is given. An NQR line leaves out the hyperfine field of that order, which would split it.", "The remaining notes are on the crystal's structure and ground state.", "r²SCAN leaves the 4f electron of trivalent Ce at the Fermi level, which can make an insulator a metal. A partly filled 4f shell has several states in r²SCAN, and a calculation can end in one that is up to 0.1 eV per atom above the lowest.", "r²SCAN can give a metal moments that are too large, or that the real one lacks, and can choose the wrong order."], "caution": "Some of these results are doubtful; see the notes after them.", "values": {"sites": {"Ce": {"Vzz_1e21_V_per_m2": null}, "Co1": {"Vzz_1e21_V_per_m2": -5.31, "asymmetry": 0.05, "Vzz_axis": "at right angles to c", "isotope": "59Co", "quadrupole_coupling_size_MHz": 53.9, "highest_NQR_line_MHz": 11.5}, "Co2": {"Vzz_1e21_V_per_m2": -2.96, "asymmetry": 0.42, "Vzz_axis": "at right angles to c", "isotope": "59Co", "quadrupole_coupling_size_MHz": 30.1, "highest_NQR_line_MHz": 6.33}, "Co3": {"Vzz_1e21_V_per_m2": 4.99, "asymmetry": 0.08, "Vzz_axis": "at 31° to its shortest bond (to Si)", "isotope": "59Co", "quadrupole_coupling_size_MHz": 50.7, "highest_NQR_line_MHz": 10.9}, "Si": {"Vzz_1e21_V_per_m2": -1.92, "asymmetry": 0.37}}}, "structure": {"cell": {"a": 7.685, "c": 11.585}, "sites": [["Ce", "4a", 0, 0, 0.25], ["Co", "4d", 0, 0.5, 0], ["Co", "16k", 0.0678, 0.1966, 0], ["Co", "16l", 0.1293, 0.6293, 0.3191], ["Si", "16l", 0.1676, 0.6676, 0.1235]], "relaxed_in": "r²SCAN", "starting_structure": "a calculated one from the Materials Project"}, "ground_state": {"method": "r²SCAN", "program": "dft", "energy_above_hull_meV_per_atom": 0, "magnetic_order": "ferromagnetic", "kind_of_order_is_decided_in_this_method": false}, "notes_on_the_results": {"notes": ["In 10²¹ V/m², Vzz comes out as +3.73 (asymmetry 0.00) at Ce. That isn't given as a value, since the f shell may be partly filled, and this calculation can't be relied on for which of its orbitals are filled.", "By Löwdin's projections, Co1's d orbitals hold 7.91 electrons, and dxy + dx²−y² − (dxz + dyz)/2 − dz² is −0.28, with z along the axis of Vzz; Co2's d orbitals hold 7.78 electrons, and dxy + dx²−y² − (dxz + dyz)/2 − dz² is −0.03, with z along the axis of Vzz; Co3's d orbitals hold 7.93 electrons, and dxy + dx²−y² − (dxz + dyz)/2 − dz² is +0.10, with z along the axis of Vzz. These counts move charge from anions to cations, so they compare only between sites with like neighbours, and to about 0.03 electron. A positive imbalance makes Vzz more positive, but uneven p orbitals, which aren't counted, often outweigh it.", "At Si, a coarser mesh of k-points may change the gradient by up to a quarter, or by 0.04 × 10²¹ V/m² where it is small.", "The remaining notes are on the crystal's structure and ground state.", "The magnetic order is undecided, since the lowest states are too close to rank with confidence."]}, "run_times": {"this_property": ["r²SCAN single point with electric field gradients, 2 runs (28 atoms, spin-polarised): 82 s (200 k-points) and 1.9 min (7×7×7 k-mesh) on 16 vCPUs (AMD EPYC).", "r²SCAN single point (28 atoms, 400 k-points, spin-polarised): 88 s on 16 vCPUs (AMD EPYC).", "Together these used 75 vCPU-minutes."]}}